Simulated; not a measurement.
{"formula": "KHF2", "space_group": "I4/mcm", "property": "the optical frequencies, with the atoms that move in each", "method": {"name": "lattice dynamics at Γ, starting from the crystal as relaxed in vdW-DF-cx", "program": "VASP 6.6.1", "run_in": "vdW-DF-cx", "as_run": ["VASP calculated the vibrations at Γ from displacements in vdW-DF-cx, for the relaxed crystal."], "in_general": "The harmonic frequencies at the zone centre of the primitive cell are calculated in the ground state's own method and magnetic order, for a metal or an insulator. They leave out the longitudinal shift, anharmonicity and the rest of the zone, so they can't show that a crystal is stable. Against 15 or more crystals' measurements, r²SCAN's and HSE06's highest frequency was typically 2 or 3% off, more if soft. Our DFT code gives the force constants, or VASP the forces on displaced atoms, from which our own scripts take them. The scripts impose the crystal's symmetry and the acoustic sum rule, and find the modes."}, "notes": ["VASP calculated the vibrations at Γ from displacements in vdW-DF-cx, for the relaxed crystal."], "structure": {"cell": {"a": 5.688, "c": 6.805}, "sites": [["K", "4a", 0, 0, 0.25], ["H", "4d", 0, 0.5, 0], ["F", "8h", 0.1429, 0.6429, 0]], "relaxed_in": "vdW-DF-cx", "starting_structure": "a measured one from the Crystallography Open Database"}, "values": {"lowest_optical_vibration_at_Γ_in_cm⁻¹": 99, "highest_vibration_at_Γ_without_the_longitudinal_shift_in_cm⁻¹": 1504}, "notes_on_the_results": {"notes": ["Optical vibrations at Γ in cm⁻¹, each with the element that has the largest share of its kinetic energy: 99 (×2, 60% K), 113 (97% F), 130 (×2, 61% F), 139 (×2, 60% F), 141 (100% F), 146 (50% K), 148 (70% K), 173 (×2, 85% F), 190 (70% F), 618 (100% F), 628 (100% F), 1198 (98% H), 1198 (×2, 97% H), 1247 (97% H), 1504 (×2, 98% H). In a polar crystal these are the transverse frequencies.", "Each element's frequency in cm⁻¹, if one of its atoms moved in every primitive cell, all in step, with the other atoms held, as a root mean square over sites and directions: K 119, H 1300 and F 316. The root mean square of all the frequencies at Γ, with the three acoustic ones as zero, is 690 cm⁻¹."]}, "run_times": {"this_calculation": ["VASP, vdW-DF-cx forces in one displaced cell for Γ phonons, 7 runs (8 atoms, 5×5×5 k-mesh): 34 s to 1.9 min each on 16 vCPUs, summing to 7.6 min."]}}